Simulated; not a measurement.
{"material": "amorphous Si₅₅Ca₃₆Mg₉ oxide", "nominal_atomic_percent": {"Ca": 14.12, "Mg": 3.53, "O": 60.78, "Si": 21.57}, "how_its_cells_were_made": "The learned potential PET-MAD-S 1.6 cooled 6 melts of about 100 atoms (starting temperature 3500 to 4100 K) at 76 to 91 K/ps, with its pressure corrected to DFT's, to 45% of their starting temperature, and then to 300 K in a few ps. VASP, in r²SCAN+rVV10 without spin, then relaxed each glass's atoms and volume at 0 K. Springs kept the hot anions from pairing. So fast a quench leaves more disorder than a real glass has, and the composition may really crystallise or unmix.", "cell": "Number 5 of 6. One cell's values scatter about the glass's.", "atoms_in_the_cell": {"Ca": 14, "Mg": 4, "O": 60, "Si": 21}, "structure": {"method": "A learned potential's quench, last relaxed in r²SCAN+rVV10 by our DFT code.", "cubic_cell_side_angstrom": 10.989, "positions_angstrom": {"Ca": [[5.96, 5.57, 10.21], [4.29, 5.14, 6.05], [8.1, 9.83, 5.46], [0.48, 2.87, 2.25], [2.66, 4.05, 9.65], [2.58, 10.75, 2.33], [3.96, 7.86, 0.89], [7.13, 10.27, 10.48], [10.48, 5.96, 0.92], [0.91, 0.88, 8.49], [10.32, 6.21, 4.5], [5.16, 1.82, 4.42], [9.56, 5.42, 8.21], [5.17, 1.91, 9.68]], "Mg": [[8.66, 1.63, 8.1], [3.24, 7.87, 4.17], [1.62, 3.6, 5.39], [8.21, 3.28, 10.74]], "O": [[2.35, 8.27, 9.24], [1.72, 7.14, 5.43], [0.97, 2.36, 10.18], [6.06, 9.36, 6.76], [2.92, 6.74, 2.57], [4.7, 7.52, 8.14], [4.95, 0.94, 6.68], [9.74, 0.45, 4.58], [3.68, 1.79, 2.53], [0.68, 4.89, 6.51], [7.37, 4.55, 3.75], [4.89, 4.19, 8.29], [7.05, 4.34, 0.99], [7.35, 8.77, 3.34], [2.78, 4.78, 4.35], [3.48, 9.36, 6.79], [8.58, 8.61, 9.52], [2.54, 9.76, 4.36], [9.51, 3.19, 9.19], [6.8, 2.26, 2.73], [9.07, 0.19, 9.45], [0.44, 4.89, 9.82], [2.33, 0.64, 6.35], [5.02, 4.04, 2.69], [2.41, 9.6, 0.42], [10.02, 3.56, 0.67], [0.12, 7.25, 7.47], [7.53, 0.43, 6.96], [6.51, 10.72, 1.74], [0.58, 7.67, 0.22], [0.9, 9.65, 6.53], [5.71, 10.85, 8.94], [6.45, 3.94, 6.14], [10.32, 1.63, 6.93], [7.28, 5.24, 8.38], [9.8, 8.24, 5.33], [3.44, 2.91, 5.97], [7.23, 1.58, 0.19], [8.62, 6.19, 10.55], [6.08, 10.79, 4.3], [8.45, 8.65, 0.94], [9.85, 9.49, 2.91], [0.25, 9.76, 9.61], [6.38, 7.74, 10.76], [0.15, 2.69, 4.55], [8.55, 2.66, 5.22], [4.68, 9.06, 2.68], [2.53, 4.12, 1.82], [0.61, 5.24, 2.87], [3.73, 6.2, 10.2], [4.68, 7.38, 5.49], [8.83, 5.22, 5.91], [6.98, 2.65, 8.56], [0.51, 0.61, 2.5], [3.11, 1.88, 8.49], [9.65, 9.51, 7.49], [2.6, 6.06, 7.78], [8.92, 0.85, 2.12], [4.28, 3.2, 0.21], [9.23, 6.88, 2.7]], "Si": [[8.0, 7.63, 10.72], [9.67, 9.75, 9.1], [6.44, 3.99, 7.85], [7.39, 1.13, 1.72], [3.49, 1.64, 6.96], [3.9, 3.2, 1.77], [10.78, 3.45, 10.19], [10.01, 1.9, 5.38], [8.75, 8.37, 2.52], [6.08, 10.92, 7.39], [3.33, 7.05, 8.89], [1.36, 8.8, 10.47], [6.05, 9.78, 3.06], [4.76, 8.37, 6.74], [2.22, 5.34, 2.95], [10.66, 8.6, 6.6], [10.08, 0.09, 3.0], [7.88, 4.15, 5.27], [2.32, 10.05, 5.9], [1.32, 6.34, 6.75], [6.63, 3.91, 2.45]]}}, "density": {"method": "The volume that VASP's r²SCAN+rVV10 gave after the learned potential's quench.", "known_error": "It was 4% from the measured density (root mean square) in 45 oxide glasses and dense films.", "g_per_cm3": 2.76}, "thermal_conductivity": {"method": "Calculated by the harmonic theory of Allen and Feldman, in r²SCAN+rVV10 without spin, by our plane-wave PAW DFT code. That relaxed the cell's atoms again at its volume, to 0.003 eV/Å, and found its force constants by perturbation theory, at 500 eV and Γ. They were interpolated to 4×4×4 wavevectors, with the long-ranged forces of the Born charges. A mode's diffusivity sums its couplings to the others by the heat flux, and we gave that sum's delta function a Gaussian's standard deviation of 1.3 meV, which is four spacings of the lower half of the modes. The modes have Bose–Einstein statistics, and the structure is frozen at every temperature. Anharmonicity, the long free paths of sound waves, any electrons' heat and a film's interfaces are left out.", "known_error": "It usually reads low, and it failed its check on films. For about 55 bulk oxide glasses at room temperature, it gave a median 0.8 of the measured value, and 0.65 to 1.1 for eight in ten. About a quarter of those were measured as diffusivities, which we multiplied by our own heat capacities. For 19 oxide and nitride films the median was 0.8 too, but that range was 0.5 to 1.6, and it predicted the changes between one laboratory's films no better than assuming none. In–Zn and In–Ga–Zn oxides read 0.45 to 0.75, and no oxide of Hf or Zr could be checked. Other temperatures are nearly unchecked, and the cold values can be much lower still, as Si₃N₄'s was at 100 K.", "at_300_k_w_per_m_k": 0.829, "along_x_y_and_z_at_300_k_w_per_m_k": [0.854, 0.792, 0.84], "by_temperature_w_per_m_k": {"100 K": 0.454, "150 K": 0.614, "200 K": 0.714, "250 K": 0.781, "300 K": 0.829, "400 K": 0.891, "500 K": 0.929, "600 K": 0.953}}, "dielectric_response": {"method": "Perturbation theory in r²SCAN+rVV10 by our DFT code, on a shifted 2×2×2 mesh, with the ions' part from the harmonic modes at Γ. One soft mode can dominate that part in a cell.", "known_error": "These weren't themselves checked against measurements. In 356 oxide cells both constants were a median 2% above those of a method in VASP, whose static constant erred by about 25% against measured oxides. That one was 1.6 to 1.8 times too high for five of nine films with much La or Zr, and only 0.4 to 0.6 of the four highest measured constants, those of Nb₂O₅, SrTa₂O₆, LaLuO₃ and a bismuth borate.", "electronic_dielectric_constant": 2.61, "static_dielectric_constant": 8.14, "mean_born_charges_e": {"Ca": 2.35, "Mg": 2.01, "O": -1.75, "Si": 3.04}}, "run_times": ["r²SCAN+rVV10 relaxation, perturbation theory with a field and Allen–Feldman sums in our DFT code (99 atoms): 593 s on 16 vCPUs (AMD EPYC)."]}